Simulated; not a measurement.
{"formula": "C15H9N", "space_group": "Fdd2", "property": "band gap under pressure", "method": {"name": "r²SCAN+rVV10, from cells of slightly less and more volume with the shape and atoms relaxed, at 0 K", "program": "dft", "known_error": "In our tests of r²SCAN on nine mostly stiff crystals without moments, the gap's dE/d ln V was on average 1.0 eV from the measured one and its dE/dP 7 meV per GPa, though a soft crystal's error per GPa can be many times that."}, "notes": ["Its molecules, chains or layers are only weakly bound to one another, so the modulus, and any slope per GPa, is rough.", "The remaining notes are on the crystal's structure and ground state.", "In a crystal of molecules, the gap in r²SCAN+rVV10 was typically 35 to 45% narrower than by G₀W₀ in our tests."], "caution": "Some of these results are doubtful; see the notes after them.", "structure": {"cell": {"a": 7.525, "b": 17.197, "c": 15.488}, "sites": [["C", "8a", 0, 0, 0], ["C", "8a", 0, 0, 0.0784], ["C", "8a", 0, 0, 0.1696], ["C", "8a", 0, 0, 0.351], ["C", "8a", 0, 0, 0.4426], ["C", "8a", 0, 0, 0.5207], ["C", "8a", 0, 0, 0.9088], ["C", "16b", 0.0174, 0.4301, 0.7158], ["C", "16b", 0.0183, 0.4301, 0.8049], ["C", "16b", 0.0289, 0.0651, 0.7723], ["C", "16b", 0.03, 0.0684, 0.8616], ["H", "8a", 0, 0, 0.5905], ["H", "16b", 0.0312, 0.3757, 0.6814], ["H", "16b", 0.034, 0.3757, 0.8393], ["H", "16b", 0.0536, 0.1232, 0.8941], ["H", "16b", 0.0539, 0.1177, 0.7356], ["N", "8a", 0, 0, 0.7271]], "relaxed_in": "r²SCAN+rVV10", "starting_structure": "a measured one from the Crystallography Open Database"}, "values": {"gap_slope_with_pressure_meV_per_GPa": -222, "gap_slope_with_log_volume_eV": 2.4, "least_direct_gap_slope_with_log_volume_eV": 0.74, "hydrostatic_bulk_modulus_GPa": 10.8}, "ground_state": {"method": "r²SCAN+rVV10", "program": "dft", "energy_above_hull_meV_per_atom": 345, "band_gap_eV": 2.32, "magnetic_order": "none"}, "notes_on_the_results": {"notes": ["With 2% less and more volume (steps of 0.02 in ln V), and the shape and atoms relaxed, the pressure changes by +0.23 and −0.20 GPa, which is a bulk modulus of 10.8 GPa. Each 1% of volume changes a by 0.67%, b by 0.27% and c by 0.07%.", "The r²SCAN+rVV10 gap changes by −49 meV when squeezed and by +47 meV when stretched, so dE/d ln V is 2.40 eV and dE/dP is −222.4 meV per GPa.", "The least direct gap changes by −15 meV when squeezed and by +14 meV when stretched, so its dE/d ln V is 0.74 eV and its dE/dP is −68.7 meV per GPa.", "A slope of under 1 eV in the volume is within the method's error, so even its sign is unsure.", "The remaining notes are on the crystal's structure and ground state.", "Its volume ends 5% smaller than in the measured structure from which it began. The calculation leaves out thermal and zero-point expansion."]}, "run_times": {"this_property": ["r²SCAN+rVV10 relaxation in a fixed cell, 6 runs (50 atoms, 96 k-points): from 20 s (3 steps) to 2.5 min (8 steps) on 16 vCPUs, summing to 4.6 min.", "r²SCAN+rVV10 single point with band energies, 3 runs (50 atoms, 3×3×3 k-mesh, bands at 35 k-points): 10 to 17 s each on 16 vCPUs, summing to 43 s.", "Together these used 85 vCPU-minutes."]}}